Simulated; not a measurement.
{"formula": "NbPtB", "space_group": "Cmcm", "property": "surface energy and work function", "of": {"face": "(1 1 0)", "terminations": ["half a plane of Pt, with B at 0.55 Å beneath it as cut", "half a plane of Pt, with Nb at 0.72 Å beneath it as cut"]}, "method": {"name": "r²SCAN on a slab", "program": "dft", "known_error": "In our r²SCAN tests, work functions were 0.2 eV too low on average and up to 0.7 (37 faces of 16 crystals), and five elements' mean surface energies within 21% of measurement; compounds' are untested."}, "notes": ["The surface stress is rough: in our test on one face of a metal, it went from 0.8 to 1.9 N/m with the mesh and the thickness.", "The cut leaves half of one plane on each side, and a face that ends in a whole plane can have very different values.", "The cut breaks 26.4 Nb–B (2.43 to 2.48 Å), 19.8 Nb–Pt (2.76 to 2.99 Å), 8.8 Nb–Nb (3.45 Å), 8.8 Pt–Pt (2.79 Å) and 2.2 Pt–B (2.30 Å) bonds per nm², for the two new faces together.", "The slab's two sides differ, so its energy and stress are their means, and any pair of numbers is in the order of the terminations.", "The slab is bare and stoichiometric. A learned potential (PET-OMat) chose its cut and starting positions, from which r²SCAN relaxed it, with its middle held. A reconstruction may have been missed, and no other thickness was tried.", "The values leave out spin–orbit coupling."], "structure": {"cell": {"a": 3.45, "b": 14.003, "c": 3.147}, "sites": [["Nb", "4c", 0, 0.091, 0.25], ["Pt", "4c", 0, 0.3044, 0.25], ["B", "4c", 0, 0.4688, 0.25]], "relaxed_in": "r²SCAN", "starting_structure": "a calculated one from the Alexandria database", "slab": {"atoms": 60, "thickness_A": 16.7, "surface_cell": {"a": 3.15, "b": 14.42, "gamma": 90.0}}}, "values": {"mean_surface_energy_J_per_m2": 2.97, "work_function_eV": [5.0, 4.44], "mean_tensile_surface_stress_averaged_over_directions_N_per_m": 2.7, "outer_atoms_move_out_from_slab_middle_A": [{"Pt": -0.11}, {"Pt": 0.0}]}, "ground_state": {"method": "r²SCAN", "program": "dft", "energy_above_hull_meV_per_atom": 8, "magnetic_order": "none"}, "notes_on_the_results": {"notes": ["Another cut of this face gives 2.98 J/m², as the mean of its two sides."]}, "run_times": {"this_property": ["The learned potential PET-OMat, first guess at the structure, which DFT may not use (6 atoms): 9 s on 4 vCPUs (Intel Xeon).", "The learned potential PET-OMat, screening and relaxations of candidate slabs, 3 runs (at most 112 atoms): from 28 s (1 face) to 2.7 min (14 faces) on 16 vCPUs (AMD EPYC), summing to 3.9 min.", "r²SCAN relaxation in a fixed cell, 4 runs (cell with vacuum): from 8 s (12 atoms, 132 k-points, 5 steps) to 91 s (60 atoms, 36 k-points, 6 steps) on 16 vCPUs (AMD EPYC), summing to 2.5 min.", "r²SCAN single point (12 atoms, 288 k-points, cell with vacuum): 51 s on 4 vCPUs (Intel Xeon).", "r²SCAN single point, 7 runs: from 8 s (6 atoms, 2,736 k-points) to 1.7 min (60 atoms, 72 k-points, cell with vacuum) on 16 vCPUs, summing to 4.3 min.", "Together these used 2.9 vCPU-hours.", "These runs were for 4 cuts of its faces together."]}}